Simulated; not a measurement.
{"formula": "Fe2Mo3O8", "space_group": "Cmc2_1", "property": "relaxed structure and ground state", "method": {"name": "r²SCAN+U (U = 2.5 eV on Fe and 2.7 eV on Mo)", "program": "our DFT code", "in_general": "The crystal is relaxed with density functional theory in our DFT code, a plane-wave PAW code, using r²SCAN+U, with spin. That is r²SCAN, a meta-GGA functional, with Dudarev's U of 1.4 eV on Ti, 1 eV on V, 1 eV on Cr, 1.7 eV on Mn, 2.5 eV on Fe, 2.3 eV on Co, 2.4 eV on Ni, 2.7 eV on Mo and 3 eV on W. DFT starts from a learned potential's guess (PET-MAD or PET-OMat) where that lies near the starting structure, and from the starting structure too where the guess goes far. A few collinear magnetic orders are tried wherever a moment survives, and the relaxation keeps the starting symmetry unless such an order, or an order of the orbitals, lowers it. All this is at 0 K, for perfectly ordered crystals, without zero-point energy, spin–orbit coupling or long-range dispersion forces. Each U acts on the metal's d orbitals, made orthogonal to its neighbours' orbitals. Shinagawa et al. fitted the values to oxides' enthalpies and cathodes' voltages (2026, arXiv:2611.35542), and we refitted V's and Fe's to measured enthalpies, since theirs act on other orbitals and are too strong on these. With a U the d electrons can settle in several states. So where a magnetic ion's electrons have a choice of orbitals, or a magnet has little or no gap, our DFT code searches for the lowest state within the cell. Where its orbitals have less symmetry than the crystal, the atoms are free to follow. Bonding puts some charge into orbitals that are formally empty, most often under 0.4 of an electron for each orbital and spin, but up to about 0.75 in those that point at the anions around trivalent or tetravalent Mn or Ni. So a d shell's printed occupations add up to more than its ion's count, by about 0.3 for a divalent ion in an oxide, 1 for a trivalent one, 2 for a tetravalent one, and 2 to 4.5 where it is formally empty.", "caveats": ["The reference energies of O₂, F₂, Cl₂ and each metal with a U, and most values of U, were fitted to measured formation enthalpies, which may have included this crystal's.", "Iron's U was chosen here to suit measured enthalpies, one measured voltage and the measured band gap of Fe₂O₃."]}, "values": {"volume_Å3_per_atom": 11.27, "density_g_per_cm3": 5.98, "formation_energy_eV_per_atom": -1.782, "band_gap_eV": 1.56, "least_direct_gap_eV": 1.58, "magnetic_order": "antiferromagnetic", "net_spin_moment_μB_per_formula_unit": 0.0, "largest_atomic_spin_moment_μB": 3.45}, "structure": {"cell": {"a": 5.778, "b": 10.014, "c": 10.13}, "sites": [["Fe", "4a", 0, 0.1684, 0], ["Fe", "4a", 0, 0.1685, 0.4403], ["Mo", "4a", 0, 0.3548, 0.7371], ["Mo", "8b", 0.2182, 0.4275, 0.2373], ["O", "4a", 0, 0.0152, 0.8528], ["O", "4a", 0, 0.1654, 0.6345], ["O", "4a", 0, 0.3333, 0.1218], ["O", "4a", 0, 0.4996, 0.3775], ["O", "8b", 0.2342, 0.2449, 0.8471], ["O", "8b", 0.2496, 0.0826, 0.1229]], "relaxed_in": "r²SCAN+U (U = 2.5 eV on Fe and 2.7 eV on Mo)", "starting_structure": "a measured one from the Crystallography Open Database", "before_relaxation": {"space_group": "P6_3mc", "cell": {"a": 5.781, "c": 10.06}, "sites": [["Fe", "2b", "1/3", "2/3", 0], ["Fe", "2b", "1/3", "2/3", 0.4384], ["Mo", "6c", 0.146, 0.854, 0.7004], ["O", "2a", 0, 0, 0.0581], ["O", "2b", "1/3", "2/3", 0.8018], ["O", "6c", 0.1665, 0.8335, 0.3152], ["O", "6c", 0.4872, 0.5128, 0.5859]]}}, "measured": ["Measured at an unlisted temperature, in space group P6_3mc: a = 5.781 Å and c = 10.060 Å (Kanazawa and Sasaki, Acta Crystallographica C, 1986; COD 9007714). The relaxed volume is 0.7% larger. The relaxed crystal is less symmetric than the measured one: its cell's shape differs by strains of up to 0.5%, and its atoms are displaced by up to 0.05 Å."], "notes_on_the_results": {"notes": ["Relaxed Fe₂Mo₃O₈: space group Cmc2_1, which is within 0.1 Å of space group P6_3mc, 26 atoms in the primitive cell, 11.27 Å³ per atom, 5.98 g/cm³", "The crystal began in space group P6_3mc with 26 atoms in the primitive cell, and lost some of that symmetry.", "Neighbours: Fe1 has 6 O at 2.06 to 2.19 Å [FeO₆ octahedron, angles 76 to 98°]. Fe2 has 4 O (1 at 1.97, 2 at 2.00 and 1 at 2.04 Å) [FeO₄ tetrahedron, angles 100 to 119°]. Mo1 and Mo2 have 6 O at 1.95 to 2.16 Å and 2 Mo at 2.52 Å [MoO₆ octahedron, uneven bonds, angles 78 to 101°]. O1 and O5 have 2 Fe at 2.00 to 2.19 Å and 2 Mo at 2.07 to 2.09 Å. O2 has 1 Fe at 1.97 Å and 3 Mo (2 at 2.15 and 1 at 2.16 Å). O3 and O6 have 2 Mo at 1.95 to 1.96 Å and 1 Fe at 2.06 to 2.09 Å. O4 has 3 Mo (2 at 2.03 and 1 at 2.04 Å). The shortest Fe–Mo distance is 3.25 Å and Fe–Fe 3.37 Å.", "DFT ends in this structure from the starting structure. From a learned potential's guess it ends instead in another form, with space group Cmc2_1 and 12.08 Å³ per atom, which is 5 meV per atom lower. That form is antiferromagnetic, with moments of up to 3.49 μB within atomic spheres.", "Written out, in the lower symmetry that it has within 0.03 Å, that form is {\"group\": \"P2_1\", \"cell\": {\"a\": 6.166, \"b\": 9.441, \"c\": 6.179, \"beta\": 119.15}, \"sites\": [[\"Fe\", \"2a\", 0.1642, 0, 0.3341], [\"Fe\", \"2a\", 0.1646, 0.3802, 0.3385], [\"Mo\", \"2a\", 0.1697, 0.1695, 0.8449], [\"Mo\", \"2a\", 0.3361, 0.6677, 0.1567], [\"Mo\", \"2a\", 0.3398, 0.6698, 0.6629], [\"O\", \"2a\", 0.0235, 0.5401, 0.0316], [\"O\", \"2a\", 0.0234, 0.5435, 0.4693], [\"O\", \"2a\", 0.165, 0.7866, 0.3269], [\"O\", \"2a\", 0.1665, 0.7596, 0.8238], [\"O\", \"2a\", 0.3279, 0.2615, 0.1773], [\"O\", \"2a\", 0.3306, 0.2596, 0.672], [\"O\", \"2a\", 0.4633, 0.5417, 0.4695], [\"O\", \"2a\", 0.4975, 0.0573, 0.0106]]}", "Neighbours in that form: Fe1 has 4 O at 2.01 to 2.09 Å [FeO₄, with angles of 100 to 120°]. Fe2 has 6 O at 2.06 to 2.24 Å [FeO₆ octahedron, angles 76 to 97°]. Mo1, Mo2 and Mo3 have 6 O at 1.97 to 2.14 Å [MoO₆ octahedron, angles 81 to 104°]. O1, O2 and O7 have 2 Fe at 2.01 to 2.24 Å and 2 Mo at 2.07 to 2.09 Å. O3 has 1 Fe at 2.02 Å and 3 Mo (1 at 2.11, 1 at 2.12 and 1 at 2.14 Å). O4, O5 and O6 have 2 Mo at 1.97 to 2.00 Å and 1 Fe at 2.06 to 2.13 Å. O8 has 3 Mo at 2.06 Å. The shortest Mo–Mo distance is 3.05 Å, Fe–Mo 3.25 Å and Fe–Fe 3.59 Å.", "What follows is of the first structure, and not of that form.", "Formation energy: −1.782 eV per atom, from Fe's fitted energy, Mo's fitted energy and O₂'s fitted energy.", "In r²SCAN+U, our DFT code puts Mo₂O₃, of which our lists have no measured sample, 0.2 eV per Mo below a mixture of Mo and MoO₂, with the metal at its fitted energy. VASP, whose U acts on other orbitals, puts it 0.1 eV above. So the energy of a reaction in which trivalent Mo changes its valence is unsure by a few tenths of an eV per Mo. The U also works against Mo–Mo bonds, and removes the pairs of MoO₂'s measured structure.", "Magnetism: antiferromagnetic, with no net moment. Spins are opposed in all of the Fe1–Fe2 pairs at 3.37 Å and in all at 3.43 Å. The spins form alternating (110) layers, 1.7 to 3.3 Å apart. In the usual hexagonal axes of the undistorted crystal, they are (100) layers. The moments within atomic spheres, whose radii are about 0.4 of each atom's shortest bond and so grow with it, are Fe2 ±3.31, Fe1 ±3.45, O2 ±0.03 μB.", "This is the lowest state found from 15 collinear starts. On the structure relaxed from parallel spins, rougher runs with fewer k-points give the states these energies in meV per Fe, by the share of Fe1–Fe2 pairs that are opposed: this order (all at 3.37 Å, all at 3.43 Å and none at 4.46 Å), −7.9; all at 3.37 Å, all at 3.43 Å and all at 4.46 Å, −7.3; half at 3.37 Å, all at 3.43 Å and all at 4.46 Å, −7.2; half at 3.37 Å, all at 3.43 Å and none at 4.46 Å, −6.3; parallel, 0. With each relaxed and with the full k-points, this state lies 8.3 meV per Fe below parallel spins. The list leaves out further states, from −4.7 up.", "Occupations of the d shells' natural orbitals, out of 1 for each spin, with U = 2.5 eV on Fe and 2.7 eV on Mo: Fe2, majority 1.00, 0.99 × 4 and minority 0.98, 0.09 × 2, 0.07, 0.04; Fe1, majority 1.00 × 2, 0.99 × 3 and minority 0.96, 0.12, 0.09, 0.04, 0.03; Mo1, 0.62, 0.57, 0.36, 0.32, 0.29 in both spins; Mo2, 0.62, 0.57, 0.36, 0.32, 0.29 in both spins.", "These electrons may settle in several states, and this is the lowest that a search found in this cell. Their orbitals have less symmetry than the starting structure, and the atoms were free to follow. A run that starts from free atoms' orbitals, with high parallel spins, ends instead in a metal. Before any relaxation, that lies 97 meV per atom above the lowest state that a search of the orbitals finds.", "Band gap (r²SCAN+U): 1.56 eV, indirect, from a point near k = (0.27, 0, 0) to Γ. At their nearest, the two edges' k-points lie 0.29 Å⁻¹ apart. The least direct gap is 1.58 eV, at a point near k = (0.22, 0, 0). Here k is in the reciprocal axes of the conventional cell."]}, "run_times": {"this_calculation": ["Our DFT code, r²SCAN+U single point, 4 runs (26 atoms, spin-polarised): from 96 s (48 k-points) to 10 min (32 k-points) on 4 vCPUs, summing to 18 min.", "Our DFT code, r²SCAN+U single point, 3 runs (26 atoms, 48 k-points, spin-polarised): 3.4 to 4.0 min each on 16 vCPUs, summing to 11 min.", "Our DFT code, r²SCAN+U search for the lowest filling of the orbitals, 7 runs (spin-polarised, light settings): from 4.2 min (52 atoms, 4 k-points) to 26 min (26 atoms, 18 k-points) on 4 vCPUs, summing to 98 min.", "Our DFT code, r²SCAN+U single point, 34 runs (26 atoms): from 27 s (24 k-points, light settings) to 11 min (48 k-points, spin-polarised) on 4 vCPUs, summing to 60 min.", "Our DFT code, r²SCAN+U single point, 32 runs (spin-polarised): from 15 s to 1.9 min (both of those: 52 atoms, 12 k-points, light settings) on 16 vCPUs (AMD EPYC), summing to 20 min.", "Our DFT code, r²SCAN+U single point, with its SCF unconverged, 3 runs (26 atoms, 48 k-points, spin-polarised): 7.8 to 14 min each on 4 vCPUs, summing to 30 min.", "Our DFT code, r²SCAN+U relaxation, 20 runs (spin-polarised): from 36 s (26 atoms, 120 k-points, 2 steps) to 7.0 min (26 atoms, 144 k-points, 7 steps) on 16 vCPUs (AMD EPYC), summing to 50 min.", "Our DFT code, r²SCAN+U single point with band energies, 3 runs (26 atoms, 144 k-points, spin-polarised): from 43 s (bands at 9 k-points) to 60 s (bands at 74 k-points) on 16 vCPUs (AMD EPYC), summing to 2.5 min.", "Together these used 36 vCPU-hours."]}}